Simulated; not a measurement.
{"formula": "Ba2Ag5In4", "space_group": "Fmmm", "property": "relaxed structure and formation energy", "method": {"name": "r²SCAN", "program": "dft", "known_error": "On alloys and other crystals with few anions or none in our tests, it missed measured formation enthalpies by 0.05 eV per atom and volumes by 1.5% on average. Its competing phases and elements may have used any of our builds. Put on one zero, their energies agreed within 0.13 meV per atom in nine of ten, but about one magnetic run in fifty ended in another state."}, "notes": ["A learned potential took the relaxation's first steps, and DFT finished it. No distortion of lower symmetry was looked for, except any that an order of spins or orbitals brings, so the crystal may be unstable against one.", "The hull is built from a list of measured and predicted phases of these elements, in the same method. Most of those were relaxed by a learned potential and then loosely by DFT, which in a few left the potential's cell as it was.", "In our tests the cohesive energies of 22 transition metals missed by 0.4 eV per atom on average, and a compound carries its elements' errors in proportion.", "The states at the Fermi level are averaged over about 0.1 eV.", "A label such as Ag1 counts that element's sites, in the structure's order.", "The formation energy is relative to bcc Ba, fcc Ag and tetragonal In.", "Our list of phases has no other structure of this formula, so none was compared."], "structure": {"cell": {"a": 6.076, "b": 10.816, "c": 17.676}, "sites": [["Ba", "8i", 0, 0, 0.3523], ["Ag", "4a", 0, 0, 0], ["Ag", "8e", 0.25, 0.25, 0], ["Ag", "8f", 0.25, 0.25, 0.25], ["In", "16m", 0, 0.1613, 0.1258]], "relaxed_in": "r²SCAN", "before_relaxation": {"source": "a calculated one from the Alexandria database", "space_group": "Fmmm", "cell": {"a": 6.346, "b": 10.883, "c": 17.403}, "sites": [["Ba", "8i", 0, 0, 0.3571], ["Ag", "4a", 0, 0, 0], ["Ag", "8e", 0.25, 0.25, 0], ["Ag", "8f", 0.25, 0.25, 0.25], ["In", "16m", 0, 0.1572, 0.1281]]}}, "values": {"formation_energy_eV_per_atom": -0.289, "energy_above_hull_meV_per_atom": 68, "cohesive_energy_eV_per_atom": 2.84, "band_gap_eV": 0.0, "states_at_fermi_level_per_eV_per_atom": 0.42, "unenhanced_sommerfeld_coefficient_mJ_per_K2_per_mol_of_atoms": 0.99, "density_g_per_cm3": 7.28, "volume_Å3_per_atom": 26.4, "magnetic_order": "none", "dimensions_of_bonding": 3, "is_polar": false, "nearest_neighbours_Å": {"Ag–In": 2.83, "Ba–In": 3.52}, "neighbours": {"Ba": "6 In (4 at 3.52 and 2 at 3.68 Å) and 10 Ag (4 at 3.59, 2 at 4.01 and 4 at 4.05 Å)", "Ag1": "4 In at 2.83 Å, 4 Ag at 3.10 Å and 4 Ba at 4.01 Å", "Ag2": "4 In at 2.86 Å, 4 Ag (2 at 3.04 and 2 at 3.10 Å) and 4 Ba at 4.05 Å", "Ag3": "4 In at 2.84 Å, 2 Ag at 3.04 Å and 4 Ba at 3.59 Å", "In": "5 Ag (1 at 2.83, 2 at 2.84 and 2 at 2.86 Å), 3 In (1 at 3.49 and 2 at 3.59 Å) and 3 Ba (2 at 3.52 and 1 at 3.68 Å)"}, "lowest_mixture_of_other_formulas": [{"formula": "BaIn2", "space_group": "Imma", "share_of_atoms": 0.545, "formation_energy_eV_per_atom": -0.655, "structure_is_from": "the Materials Project"}, {"formula": "Ag", "share_of_atoms": 0.455}], "energy_above_that_mixture_meV_per_atom": 68}, "notes_on_the_results": {"notes": ["No lower state came from starting with parallel spins."]}, "run_times": {"relaxation_and_ground_state": ["The learned potential PET-MAD, first guess at the structure, which DFT may not use (11 atoms): 12 s on 4 vCPUs (Intel Xeon).", "r²SCAN single point, 5 runs (11 atoms): from 8 s (120 k-points, light settings) to 21 s (324 k-points) on 4 vCPUs (AMD EPYC), summing to 79 s.", "r²SCAN relaxation (11 atoms, 135 k-points, 9 steps): 29 s on 16 vCPUs (Intel Xeon).", "r²SCAN single point with band energies (11 atoms, 192 k-points, bands at 147 k-points): 19 s on 16 vCPUs (Intel Xeon).", "Together these used 19 vCPU-minutes."]}}